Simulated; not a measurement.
{"material": "amorphous HfSiO₄", "defect": "Nb in place of Si", "method": "These results are calculated by density functional theory, in the hybrid HSE06 unless a key names another functional. The film is modelled by 6 periodic cells, with no surface, which were chosen from 8 for a low energy, a wide gap and few dangling bonds. First the learned potential PET-MAD-S 1.6 quenched them from the melt at about 70 K/ps, with springs to keep hot anions from pairing. r²SCAN then aged each by keeping whichever of over 100 local disturbances lowered it, and r²SCAN+rVV10 relaxed it to zero stress. Plain r²SCAN then relaxed its atoms once more. Each site is a random Si atom of a cell. The film only relaxes about the defect, and isn't melted or annealed with it, so an impurity that was there during growth may be bonded otherwise. Our plane-wave PAW DFT code relaxed each charge at fixed volume and spin, first in r²SCAN (500 eV) from distorted starts and from the neighbouring charges' structures, and then in HSE06 (450 eV) from the best of those, at Γ. Spin–orbit coupling and zero-point motion are left out. Charged cells have Kumagai and Oba's correction, and vertical levels that of Gake et al., both in our own code, with the film's dielectric constants from perturbation theory in r²SCAN, at Γ in one to three of its cells.", "known_error": "In our tests, mostly on vacancies, H and main-group guests in oxides and nitrides, a site's thermodynamic level in HSE06 moved by 0.05 eV in VASP at the same structures (root mean square), by 0.2 in a cell four times as large, and by 0.2 with 60% more starts, which moved a mean of six sites by 0.1. Most hardly moved, and a few by 1 eV or more. Those starts moved HSE06's vertical levels by 0.4 eV, and formation energies in both HSE06 and r²SCAN by 0.2, apart from two sites in Si₃N₄. Where we compared them, HSE06's gaps of such cells lay from about 1.5 eV under measured ones (SiO₂ and AlN) to about 1 over (Nb₂O₅), so whether a level near an edge is in a real film's gap isn't settled.", "check_against_measurements": "In HSE06, eleven vertical levels in amorphous oxides were 0.9 eV from measured absorption, photoemission and detrapping energies (root mean square), which misses our bar of 0.6, though an absorption also has the attraction that these leave out. The error in a change was 1.2 eV, against 2.1 for predicting none. HSE06's thermodynamic levels in two silicate glasses failed against redox potentials in melts: under 80% of pairs were in order, and changes were worse than predicting none. A melt compensates each charge and these cells don't, and the errors follow the defect's charge, by about 1 eV for each unit.", "definitions": "A level is the Fermi level at which two relaxed charges are equal in energy, whatever barrier lies between them. A vertical level keeps the atoms of its first charge, and has no attraction between electron and hole. Each method's edges are its own highest filled and lowest empty levels of the same cell with nothing added. They can be tail states, and they and the film's own traps can lie on the miscoordinated atoms that a fast quench leaves. U is the level at which a charge gains an electron less that at which it loses one. It is given only at sites where every carrier is on or beside the defect, and the spin on the Nb changes in both steps with no bond between anions made or broken, so its mean needn't be the difference of the mean levels. A carrier counts as spread if under about half of it lies in a sphere of 15 atoms' volume. So small a cell can't hold a shallow, hydrogen-like state. A state with no unpaired electron is spin-restricted. Each method has its own state of each charge, which is the lowest that it found, except that one with a spread carrier has to be 0.7 eV lower to count, and one with a carrier trapped elsewhere 0.5 eV. Charges that weren't tried can be lower, as the film itself can trap further carriers. A bond is any contact within 0.45 Å of the covalent radii's sum that no third atom bridges at over 80°. Formation energies have the Fermi level at the method's own valence edge, and exchange atoms with bcc Nb and Si. They leave out what the glass itself gained, where undoing the defect shows a gain. If the Nb held all the change, its formal valence would be the charge plus 4. An atom's spin or share is that in its Voronoi cell.", "charges_tried": ["+1", "0", "−1"], "site": "2 of 6", "place_angstrom": [3.6, 4.21, 7.48], "bonds_of_the_Si_that_was_there_in_r2scan": "O at 1.57, O at 1.61, O at 1.64, O at 1.68 Å", "the_host_cells_atoms_by_number_of_bonds_in_r2scan": {"Hf": {"5": 3, "6": 8, "7": 5, "8": 2}, "O": {"2": 35, "3": 32, "4": 5}, "Si": {"4": 18}}, "structure_before_relaxing_made_from_the_r2scan_host": {"lattice_angstrom": [[11.216, -0.168, -0.146], [-0.168, 11.274, -0.493], [-0.139, -0.49, 11.715]], "positions_angstrom": {"Hf1": [1.93, 1.25, 8.39], "Hf2": [2.91, 9.06, 1.54], "Hf3": [10.09, 8.39, 4.92], "Hf4": [0.16, 4.84, 1.02], "Hf5": [9.53, 5.81, 10.0], "Hf6": [2.87, 10.13, 9.76], "Hf7": [6.29, 4.38, 2.33], "Hf8": [3.73, 6.86, 9.02], "Hf9": [10.75, 9.46, 1.72], "Hf10": [5.75, 0.67, 1.84], "Hf11": [1.45, 8.65, 7.02], "Hf12": [9.83, 2.53, 3.53], "Hf13": [9.43, 9.12, 8.58], "Hf14": [6.83, 5.53, 8.17], "Hf15": [1.08, 7.36, 10.75], "Hf16": [6.08, 7.21, 0.32], "Hf17": [0.97, 0.13, 5.03], "Hf18": [6.47, 8.53, 9.3], "O19": [9.74, 5.62, 2.14], "O20": [7.27, 0.01, 6.18], "O21": [1.06, 9.47, 5.3], "O22": [1.35, 10.7, 2.19], "O23": [5.61, 6.73, 10.04], "O24": [9.31, 8.12, 2.23], "O25": [11.22, 6.27, -0.28], "O26": [7.49, 9.39, 7.6], "O27": [4.58, 8.04, 1.12], "O28": [2.6, 1.83, 1.89], "O29": [9.45, 2.21, 8.17], "O30": [4.78, 4.81, 3.42], "O31": [7.71, 4.03, 3.76], "O32": [6.89, 4.81, 6.34], "O33": [3.09, 2.79, 7.92], "O34": [0.94, 1.02, 6.74], "O35": [7.64, 3.45, 0.33], "O36": [2.51, 5.75, 4.5], "O37": [10.19, -0.3, 8.95], "O38": [7.93, 9.89, 9.94], "O39": [8.47, 1.25, 4.09], "O40": [7.17, 4.47, 9.86], "O41": [9.7, 3.88, 11.03], "O42": [3.83, 0.64, 9.33], "O43": [7.16, 6.43, 2.04], "O44": [5.62, 9.14, 5.75], "O45": [0.48, 1.97, 9.48], "O46": [6.55, 2.37, 5.43], "O47": [9.89, 2.95, 1.48], "O48": [4.76, 4.96, 8.35], "O49": [11.25, 4.01, 7.08], "O50": [0.69, 6.78, 6.68], "O51": [2.0, 0.77, -0.49], "O52": [8.05, 7.11, 8.97], "O53": [5.71, 2.35, 10.27], "O54": [11.26, 1.35, 3.76], "O55": [1.95, -0.84, 8.53], "O56": [7.51, 0.28, 1.08], "O57": [3.42, 7.96, 6.87], "O58": [9.55, 10.2, 0.39], "O59": [0.28, 7.05, 3.86], "O60": [8.51, 6.8, -0.02], "O61": [8.97, 4.82, 8.13], "O62": [2.76, 0.8, 4.42], "O63": [4.92, 6.66, 5.15], "O64": [4.0, 4.26, 5.93], "O65": [10.4, 7.92, 9.88], "O66": [4.52, 8.95, 9.31], "O67": [2.79, 6.28, 10.58], "O68": [2.41, 8.95, 11.32], "O69": [0.91, 8.43, 1.08], "O70": [9.02, 3.35, 5.86], "O71": [3.8, 10.9, 1.83], "O72": [0.2, 5.91, 9.16], "O73": [5.77, 7.29, 7.58], "O74": [6.1, 0.27, 3.76], "O75": [1.98, 8.13, 9.0], "O76": [10.45, 9.96, 3.64], "O77": [1.57, 5.7, 2.08], "O78": [9.32, 1.36, 10.7], "O79": [4.89, 0.57, -0.14], "O80": [2.42, 5.34, 7.86], "O81": [9.3, 6.49, 4.73], "O82": [10.82, 4.25, 3.93], "O83": [3.54, 2.85, -0.38], "O84": [6.97, 9.04, -0.13], "O85": [8.25, 8.99, 5.14], "O86": [5.72, 2.57, 1.97], "O87": [-0.79, 8.85, 7.06], "O88": [5.74, 5.06, 0.31], "O89": [2.63, 7.98, 3.17], "O90": [1.11, 3.29, 0.37], "Si91": [7.08, 0.92, 4.85], "Si92": [2.23, 2.15, 0.32], "Si93": [10.29, 5.73, 3.76], "Si94": [9.19, 3.06, 0.0], "Si95": [7.47, 3.69, 5.36], "Si96": [4.91, 7.8, 6.26], "Si97": [8.21, -0.95, 0.35], "Si98": [8.7, 6.79, 1.59], "Si99": [6.42, 3.61, 10.97], "Si100": [4.05, 5.35, 4.75], "Si101": [7.13, 9.71, 6.02], "Si102": [10.17, 1.27, 9.29], "Si103": [1.81, 6.64, 3.36], "Si104": [4.61, 1.87, -1.09], "Si105": [2.7, 0.56, 2.85], "Si106": [0.77, 5.55, 7.69], "Si107": [9.69, 3.58, 7.34], "Nb108": [3.6, 4.21, 7.48]}}, "gap_in_hse06_ev": 6.01, "gap_in_r2scan_ev": 4.84, "levels": [{"charges": "+1/0", "above_valence_edge_in_hse06_ev": 3.6, "below_conduction_edge_in_hse06_ev": 2.41, "above_valence_edge_in_r2scan_ev": 2.88}, {"charges": "0/−1", "above_valence_edge_in_hse06_ev": 5.06, "below_conduction_edge_in_hse06_ev": 0.95, "above_valence_edge_in_r2scan_ev": 4.15}], "vertical_levels": [{"from_charge": "+1", "to_charge": "0", "above_valence_edge_in_hse06_ev": 5.24, "below_conduction_edge_in_hse06_ev": 0.77}, {"from_charge": "0", "to_charge": "+1", "above_valence_edge_in_hse06_ev": 2.07, "below_conduction_edge_in_hse06_ev": 3.94}, {"from_charge": "0", "to_charge": "−1", "above_valence_edge_in_hse06_ev": 6.32, "below_conduction_edge_in_hse06_ev": -0.31, "notes_on_hse06": ["Here it lies within the conduction band."]}, {"from_charge": "−1", "to_charge": "0", "above_valence_edge_in_hse06_ev": 2.81, "below_conduction_edge_in_hse06_ev": 3.2}], "u_by_charge_in_hse06_ev": {"0": 1.46}, "states_in_hse06": [{"charge": "+1", "unpaired_electrons": 0, "lowest_of_the_charges_tried_at_fermi_levels": "below 3.60 eV", "formation_energy_in_r2scan_ev": -0.71, "correction_included_in_hse06_ev": 0.3, "bonds_of_the_added_Nb": "O at 1.75, O at 1.84, O at 1.84, O at 1.88 Å", "unpaired_electrons_tried_in_either_method": [0], "starts": {"HSE06": 1, "r²SCAN": 7}, "largest_force_ev_per_angstrom": 0.025, "relaxed_positions_of_atoms_that_moved_over_0.15_angstrom": {"Hf1": [1.79, 1.09, 8.58], "Hf3": [9.79, 8.28, 4.86], "Hf17": [1.1, 0.1, 5.15], "O21": [1.66, 9.63, 5.38], "O24": [9.33, 8.1, 2.42], "O28": [2.5, 1.78, 1.77], "O30": [4.78, 5.08, 3.11], "O33": [3.09, 2.47, 7.77], "O44": [5.48, 9.21, 5.91], "O45": [0.36, 2.1, 9.47], "O48": [4.88, 4.88, 8.39], "O51": [1.96, 0.88, -0.72], "O54": [11.23, 1.19, 3.77], "O55": [1.88, -0.92, 8.63], "O57": [3.42, 7.76, 6.95], "O58": [9.52, 10.15, 0.53], "O60": [8.61, 6.91, 0.03], "O62": [2.74, 0.97, 4.38], "O64": [4.17, 4.2, 5.54], "O76": [10.64, 9.8, 3.83], "O81": [9.24, 6.33, 4.73], "O85": [8.0, 8.89, 5.1], "O87": [-0.79, 8.92, 6.89], "Si100": [4.13, 5.47, 4.51], "Nb108": [3.64, 4.07, 7.3]}}, {"charge": "0", "unpaired_electrons": 1, "carriers": "on or beside the defect", "lowest_of_the_charges_tried_at_fermi_levels": "above 3.60 eV and below 5.06 eV", "formation_energy_in_r2scan_ev": 2.17, "bonds_of_the_added_Nb": "O at 1.78, O at 1.88, O at 1.97, O at 2.02 Å", "atoms_with_most_spin": [{"atom": "Nb108", "spin": 0.81}], "unpaired_electrons_tried_in_either_method": [1], "starts": {"HSE06": 1, "r²SCAN": 10}, "largest_force_ev_per_angstrom": 0.031, "relaxed_positions_of_atoms_that_moved_over_0.15_angstrom": {"Hf1": [1.72, 1.06, 8.57], "O28": [2.48, 1.75, 1.8], "O30": [4.78, 5.16, 3.04], "O33": [2.9, 2.42, 7.73], "O34": [0.79, 0.84, 6.86], "O45": [0.32, 2.1, 9.49], "O51": [1.94, 0.86, -0.72], "O64": [4.25, 4.14, 5.4], "Si100": [4.15, 5.46, 4.48], "Nb108": [3.67, 3.94, 7.18]}}, {"charge": "−1", "unpaired_electrons": 0, "carriers": "on or beside the defect", "lowest_of_the_charges_tried_at_fermi_levels": "above 5.06 eV", "formation_energy_in_r2scan_ev": 6.32, "correction_included_in_hse06_ev": 0.01, "bonds_of_the_added_Nb": "O at 1.83, O at 1.85, O at 1.88, O at 2.06 Å", "other_minima": [{"uncorrected_energy_over_this_in_hse06_ev": 0.09, "unpaired_electrons": 2}], "unpaired_electrons_tried_in_either_method": [0, 2], "starts": {"HSE06": 2, "r²SCAN": 15}, "largest_force_ev_per_angstrom": 0.021, "relaxed_positions_of_atoms_that_moved_over_0.15_angstrom": {"Hf1": [1.81, 1.18, 8.67], "Hf14": [6.78, 5.36, 8.12], "O30": [4.81, 4.91, 3.3], "O32": [7.03, 4.99, 6.17], "O33": [2.88, 2.83, 8.5], "O34": [1.04, 1.02, 6.87], "O40": [7.33, 4.54, 10.01], "O45": [0.28, 2.02, 9.55], "O48": [5.67, 3.72, 8.08], "O51": [2.03, 0.94, -0.73], "O53": [5.87, 2.26, 10.39], "O64": [4.09, 4.28, 5.78], "O78": [9.15, 1.37, 10.69], "O83": [3.68, 2.84, -0.31], "O90": [1.23, 3.38, 0.33], "Si102": [10.02, 1.27, 9.29], "Nb108": [3.91, 4.08, 7.64]}}]}